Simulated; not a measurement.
{"material": "P-6m2 TaN(10-10) on C2 Ni₅Ge₃(100)", "family": "joints between two conductors", "design": {"substrate": "Ni5Ge3", "film": "TaN P-6m2", "fit": 1}, "method": "One abrupt interface between two stoichiometric slabs in vacuum, at 0 K, with the film strained to the substrate. Indices are on the axes of each space group's standard setting. Each crystal was relaxed beforehand in r²SCAN+rVV10 in VASP. The learned potential PET-MAD ranked its faces and endings, and with D3 chose the arrangement, and but for magnetic metals and some other magnets set the film's thinning and inner displacements and each slab's far face, which DFT holds as they are. r²SCAN+rVV10 in our DFT code (PAW, 480 eV, dipole correction) relaxed up to 6 Å on each side of the interface, and the same atoms of each slab alone, for up to three pairs of endings. The values are those of the pair with the highest work of separation less the cost of its two cuts, which is the potential's less what the bare slabs gain in DFT.", "check_against_measurements": {"summary": "The works were compared with published values for 30 pairs. The 6 pairs of solid elements, whose values rest on estimated surface energies, were 0.27 J/m² off (root mean square), but the 24 of a metal on a carbide, nitride or boride, mostly measured as liquid drops and then raised by 28% (the median by which the solid metals' calculated surface energies exceed their liquids' measured surface tensions), were 1.3 J/m² too high on average, and their differences hardly beat predicting none (1.15 against 1.26 J/m²). The work functions of 41 faces, nearly all of elements, were 0.31 eV off, and 0.11 eV too low on average. Works between other compounds, and the distance, are unchecked. About a fifth of the library was added after this comparison: most of its magnets, ordered alloys and semimetals, every crystal of over 24 atoms, and those with Pr, Nd or a noble gas.", "properties": {"work of separation": {"bar": "missed, with an error in a change of 1.18 J/m², against a bar of 0.45 and 1.44 for predicting no change", "least_change_taken_as_resolved": "1.45 J/m²"}, "contact potential": {"bar": "missed, with an error in a change of 0.41 eV, against a bar of 0.30 and 0.82 for predicting no change", "least_change_taken_as_resolved": "0.45 eV"}}}, "warnings": ["Nothing tests how far the two crystals would react in time, or whether this interface could be grown. Other faces, endings or oxygen contents can give very different values."], "substrate": {"formula": "Ni5Ge3", "space_group": "C2", "lattice_lengths_A": [10.693, 6.659, 6.286], "face": "(100)", "cells_in_the_ending": 1, "outer_planes_before_relaxing": "Ni₂, Ni₂Ge₂ at 0.8 Å, Ni₂ at 1.6 Å, Ni₂Ge₂ at 2.4 Å", "on_the_relaxed_bare_face": "each element's outermost atom lies at a depth of 0.0 Å for Ni and 0.3 Å for Ge", "bare_work_function_eV": 4.83}, "film": {"formula": "TaN", "space_group": "P-6m2", "lattice_lengths_A": [2.931, 2.931, 2.881], "face": "(10-10)", "cells_in_the_ending": 1, "outer_planes_before_relaxing": "N, Ta at 0.8 Å, N at 2.5 Å", "on_the_relaxed_bare_face": "each element's outermost atom lies at a depth of 0.0 Å for N and 0.6 Å for Ta", "note": "The lattice lengths are the unstrained crystal's, and the bare levels the strained film's.", "bare_work_function_eV": 5.43}, "fit": "5 cells of TaN(10-10) on 1 of Ni₅Ge₃(100), with [1-21-6] along [001], in 41.9 Å² and 98 atoms; the film is strained by +2.1% and −2.9% in the plane and +0.3% along its normal", "values": {"work_of_separation_J_per_m2": 2.41, "shortest_distance_across_A": 1.88, "contact_potential_eV": 0.6}, "standard_errors": {}, "definitions": {"work_of_separation_J_per_m2": "The energy to part the interface into two relaxed slabs, with the film still strained.", "shortest_distance_across_A": "The shortest distance between an atom of the substrate and one of the film.", "contact_potential_eV": "The film's work function less the substrate's, on the bare faces that join."}, "search": ["the learned potential PET-MAD, with D3's dispersion, relaxed 48 placings of 3 pairs of endings, and has a work of separation of 2.43 J/m² for this one", "Ni₅Ge₃ ends, before relaxing and in one cell of its face, in Ni₂, Ni₂Ge₂ at 0.8 Å, Ni₂ at 1.6 Å, Ni₂Ge₂ at 2.4 Å", "TaN ends, before relaxing and in one cell of its face, in N, Ta at 0.8 Å, N at 2.5 Å"], "other_endings": ["in the same DFT with Ni₅Ge₃ ending in Ge, Ni₂ at 0.7 Å, Ni₂Ge₂ at 1.5 Å, Ni₂ at 2.3 Å (the cut goes through a plane of Ge₂, and leaves it partly filled, with Ge), which ranks 0.50 J/m² behind: contact potential +0.57 eV and work of separation 1.85 J/m², with a bare work function of 4.86 eV for Ni₅Ge₃ and N–Ni nearest across (its joined cell's furthest atom, of Ni, moved 1.35 Å; less sure, for a rearranged joined cell)", "in the same DFT with Ni₅Ge₃ ending in Ge₂, Ni₂ at 0.7 Å, Ni₂Ge₂ at 1.5 Å, Ni₂ at 2.3 Å, which ranks 0.73 J/m² behind: contact potential +0.52 eV and work of separation 1.64 J/m², with a bare work function of 4.91 eV for Ni₅Ge₃ and N–Ge nearest across (its joined cell's furthest atom, of Ge, moved 0.54 Å)"], "bonding": "shortest distance across 1.88 Å (N–Ni, the film's atom first); contacts within 1.17 times their covalent radii and 0.7 Å of both atoms' shortest: N–Ni 11.9 per nm² at 1.88–2.10 Å, Ta–Ni 2.4 per nm² at 2.58 Å, Ta–Ge 4.8 per nm² at 3.14–3.22 Å", "structure": {"cell_A": [[6.286, 0.0, 0.0], [0.0, 6.658, 0.0], [0.0, 0.0, 38.4]], "symbols": "Ge Ge Ni Ni Ge Ge Ni Ni Ni Ni Ni Ni Ge Ge Ni Ni Ge Ge Ni Ni Ge Ge Ni Ni Ni Ni Ni Ni Ge Ge Ni Ni Ge Ge Ni Ni Ge Ge Ni Ni Ni Ni Ni Ni Ge Ge Ni Ni Ta N Ta N Ta N Ta N Ta N Ta N Ta N Ta N Ta N Ta N Ta N Ta N Ta N Ta N Ta N Ta N Ta N Ta N Ta N Ta N Ta N Ta N Ta N Ta N Ta N", "substrate_atoms": 48, "positions_from_the_learned_potential_A": [[4.28, 2.2, 6.62], [1.15, 0.96, 6.62], [2.17, 3.14, 7.22], [5.32, 0.03, 7.21], [3.4, 5.17, 7.56], [0.26, 4.66, 7.58], [3.06, 0.77, 8.0], [6.2, 2.39, 7.99], [3.98, 3.11, 8.93], [0.83, 0.06, 8.93], [5.05, 5.37, 9.38], [1.95, 4.48, 9.38], [4.99, 1.08, 9.59], [1.84, 2.1, 9.59], [6.04, 3.2, 10.35], [2.88, 0.0, 10.37], [0.79, 5.6, 11.06], [3.93, 4.22, 11.06], [4.98, 6.64, 11.7], [1.83, 3.22, 11.71], [6.02, 2.03, 12.4], [2.88, 1.15, 12.43], [5.9, 4.35, 12.61], [2.79, 5.49, 12.61], [0.6, 6.58, 13.31], [3.72, 3.25, 13.33], [1.53, 2.16, 14.03], [4.71, 1.02, 14.03], [1.45, 4.47, 14.22], [4.6, 5.37, 14.24], [2.54, 6.48, 14.91], [5.66, 3.4, 14.92], [3.53, 2.41, 15.53], [0.41, 0.7, 15.54], [1.44, 3.43, 16.34], [4.57, 6.34, 16.41], [2.48, 5.39, 17.21], [5.66, 4.4, 17.26], [2.43, 1.05, 17.0], [5.55, 2.07, 16.93], [3.41, 3.23, 17.81], [0.32, 6.49, 17.79], [4.23, 5.37, 18.98], [1.42, 4.45, 19.1], [4.31, 0.99, 18.54], [1.15, 2.24, 18.46], [5.36, 3.01, 19.23], [2.08, 0.35, 19.41], [3.76, 3.14, 31.78], [1.88, 3.8, 30.93], [3.13, 4.47, 29.25], [1.24, 5.14, 28.4], [3.76, 3.14, 26.71], [1.87, 3.8, 25.86], [3.14, 4.46, 24.17], [1.25, 5.13, 23.34], [2.51, 5.78, 21.63], [1.87, 3.82, 20.9], [5.02, 0.47, 31.78], [3.13, 1.14, 30.93], [4.39, 1.81, 29.25], [2.5, 2.48, 28.4], [5.02, 0.48, 26.71], [3.13, 1.14, 25.86], [4.39, 1.81, 24.16], [2.5, 2.47, 23.33], [3.76, 3.15, 21.58], [3.11, 1.12, 20.95], [6.28, 4.47, 31.78], [4.39, 5.13, 30.93], [5.65, 5.8, 29.25], [3.76, 6.47, 28.4], [6.27, 4.47, 26.71], [4.39, 5.14, 25.86], [5.65, 5.8, 24.16], [3.77, 6.47, 23.34], [5.03, 0.46, 21.56], [4.4, 5.14, 20.9], [1.25, 1.81, 31.78], [5.65, 2.47, 30.93], [0.62, 3.14, 29.25], [5.02, 3.81, 28.4], [1.24, 1.81, 26.71], [5.64, 2.47, 25.86], [0.62, 3.14, 24.17], [5.01, 3.8, 23.33], [0.0, 4.47, 21.58], [5.65, 2.48, 21.0], [2.5, 5.8, 31.78], [0.62, 6.47, 30.93], [1.87, 0.48, 29.25], [6.27, 1.14, 28.4], [2.5, 5.8, 26.71], [0.62, 6.47, 25.86], [1.88, 0.48, 24.17], [6.27, 1.14, 23.32], [1.26, 1.8, 21.61], [0.66, 6.49, 20.89]], "relaxed_positions_A": [[4.28, 2.2, 6.62], [1.15, 0.96, 6.62], [2.17, 3.14, 7.22], [5.32, 0.03, 7.21], [3.4, 5.17, 7.56], [0.26, 4.66, 7.58], [3.06, 0.77, 8.0], [6.2, 2.39, 7.99], [3.98, 3.11, 8.93], [0.83, 0.06, 8.93], [5.05, 5.37, 9.38], [1.95, 4.48, 9.38], [4.99, 1.08, 9.59], [1.84, 2.1, 9.59], [6.04, 3.2, 10.35], [2.88, 0.0, 10.37], [0.79, 5.6, 11.06], [3.93, 4.22, 11.06], [4.98, 6.64, 11.7], [1.83, 3.22, 11.71], [6.02, 2.03, 12.4], [2.88, 1.15, 12.43], [5.9, 4.35, 12.61], [2.79, 5.49, 12.61], [0.6, 6.58, 13.31], [3.72, 3.25, 13.33], [1.53, 2.16, 14.03], [4.71, 1.02, 14.03], [1.44, 4.47, 14.21], [4.58, 5.37, 14.23], [2.53, 6.46, 14.93], [5.65, 3.4, 14.94], [3.53, 2.38, 15.55], [0.41, 0.73, 15.55], [1.43, 3.38, 16.31], [4.57, 6.37, 16.38], [2.49, 5.35, 17.2], [5.64, 4.42, 17.28], [2.42, 1.01, 17.04], [5.54, 2.08, 16.96], [3.39, 3.22, 17.82], [0.31, 6.5, 17.8], [4.2, 5.35, 19.05], [1.43, 4.47, 19.14], [4.3, 0.97, 18.58], [1.15, 2.26, 18.47], [5.37, 3.02, 19.24], [2.03, 0.38, 19.46], [3.75, 3.16, 31.82], [1.86, 3.83, 30.97], [3.12, 4.5, 29.29], [1.23, 5.17, 28.44], [3.74, 3.17, 26.75], [1.86, 3.83, 25.9], [3.12, 4.49, 24.21], [1.23, 5.16, 23.36], [2.5, 5.81, 21.68], [1.86, 3.86, 20.94], [5.0, 0.5, 31.82], [3.12, 1.17, 30.97], [4.37, 1.84, 29.29], [2.49, 2.5, 28.44], [5.0, 0.5, 26.75], [3.12, 1.17, 25.9], [4.37, 1.84, 24.19], [2.48, 2.5, 23.35], [3.75, 3.17, 21.62], [3.09, 1.14, 21.0], [6.26, 4.5, 31.82], [4.38, 5.16, 30.97], [5.63, 5.83, 29.29], [3.74, 6.5, 28.44], [6.26, 4.5, 26.75], [4.37, 5.16, 25.9], [5.63, 5.83, 24.2], [3.75, 6.49, 23.35], [5.02, 0.49, 21.6], [4.38, 5.16, 20.96], [1.23, 1.83, 31.82], [5.63, 2.5, 30.97], [0.6, 3.17, 29.29], [5.0, 3.83, 28.44], [1.23, 1.84, 26.75], [5.63, 2.5, 25.9], [0.6, 3.17, 24.21], [5.0, 3.83, 23.36], [-0.02, 4.49, 21.63], [5.63, 2.51, 21.03], [2.49, 5.83, 31.82], [0.6, 6.49, 30.97], [1.86, 0.5, 29.29], [6.26, 1.17, 28.44], [2.49, 5.83, 26.75], [0.6, 6.5, 25.9], [1.86, 0.51, 24.21], [6.26, 1.17, 23.35], [1.24, 1.82, 21.66], [0.66, 6.52, 20.96]], "largest_force_eV_per_A": 0.038}, "run_times": ["structure search with the learned potential PET-MAD and D3 (98 atoms): 241 s on 16 vCPUs (AMD EPYC).", "r²SCAN+rVV10 relaxation of a slab in our DFT code, 7 runs (48 to 98 atoms): 86 to 1,020 s each on 16 vCPUs (Intel Xeon).", "r²SCAN+rVV10 single point of a slab in our DFT code, 7 runs (48 to 98 atoms): 51 to 335 s each on 16 vCPUs (AMD EPYC, Intel Xeon)."]}